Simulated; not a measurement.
{"formula": "Cu2ZnSnS4", "space_group": "I-42m", "property": "refractive index and optical absorption", "method": {"name": "r²SCAN by independent particles, moved to HSE06's gap, without excitons, local fields, phonons or spin–orbit coupling", "program": "dft", "known_error": "In our tests on 54 crystals with direct gaps over 1.2 eV, it missed the refractive index measured below the gap by 3% on average, while Abbe numbers were about a quarter too high, and absorption near the edge was often only half the measured."}, "notes": ["The onsets share the error of HSE06's gap. In our tests on 80 compounds of Cu or Ag, HSE06 missed the measured gap by 0.35 eV on average, and was usually too narrow.", "The remaining notes are on the crystal's structure and ground state.", "The ground state's two gaps alone don't show whether spin–orbit coupling has inverted the bands.", "r²SCAN puts Cu's and Ag's filled d levels too high, so such a compound's gap is typically 0.6 to 1.1 eV too narrow, and can close."], "caution": "Some of these results are doubtful; see the notes after them.", "structure": {"cell": {"a": 5.404, "c": 10.857}, "sites": [["Cu", "4d", 0, 0.5, 0.25], ["Zn", "2a", 0, 0, 0], ["Sn", "2b", 0, 0, 0.5], ["S", "8i", 0.2425, 0.2425, 0.1328]], "relaxed_in": "r²SCAN", "starting_structure": "a calculated one from the Materials Project"}, "values": {"refractive_index_at_long_wavelengths": 2.78, "electronic_permittivity": 7.75, "refractive_index_at_589_nm": 3.03, "refractive_index_at_589_nm_by_polarisation": {"across c": 2.97, "along c": 3.14}, "birefringence_at_long_wavelengths": 0.12, "birefringence_at_589_nm": 0.169, "abbe_number": null, "onset_of_direct_absorption_at_1_per_μm_eV": 1.18, "onset_above_band_gap_eV": 0.02, "onset_of_direct_absorption_at_10_per_μm_eV": 2.14, "direct_absorption_at_589_nm_per_μm": 9.2, "efficiency_of_an_ideal_solar_cell_0.5_μm_thick_by_direct_absorption_percent": 32.4}, "measured": ["Measured on Cu2ZnSnS4 (I-4): electronic permittivity 6.95 (Sellmeier extrapolation to infinite wavelength, spectroscopic ellipsometry).", "Measured on Cu2ZnSnS4 (I-4): refractive index 2.715 (at 400 nm, 300 K, spectroscopic ellipsometry).", "Measured on Cu2ZnSnS4 (I-4): refractive index 2.812 (at 619.9 nm, 300 K, spectroscopic ellipsometry).", "Measured on Cu2ZnSnS4 (I-4): refractive index 2.694 (at 1549.8 nm, 300 K, spectroscopic ellipsometry).", "Measured on Cu2ZnSnS4 (I-4): refractive index 2.817 (at 590.4 nm, 300 K, spectroscopic ellipsometry).", "Measured on Cu2ZnSnS4 (I-4): refractive index 1.912 (at 193.7 nm, 300 K, spectroscopic ellipsometry)."], "ground_state": {"method": "r²SCAN", "program": "dft", "energy_above_hull_meV_per_atom": 5, "magnetic_order": "none"}, "notes_on_the_results": {"notes": ["Every transition is moved up by 0.83 eV, which makes the least direct gap 1.16 eV, as in HSE06. That is also its band gap.", "The transition across r²SCAN's least direct gap, at Γ, is allowed: its Kane energy 2|p|²/m is 1.9 eV, as a mean over polarisations (2.8 across c and 0.00 along c). That is summed over the 2 transitions within about 0.03 eV of the lowest.", "Some polarisation reaches 1 per μm at 1.17 eV, and at 1.32 eV all of them do, a spread of 0.16 eV. By axis, it is first reached at 1.17 eV across c and 1.32 eV along c.", "Up to 8 eV, the mean ε₂, smoothed, has peaks of 4.2 at 2.6 eV, 3.9 at 3.5 eV and 10 at 5.3 eV.", "Light of 589 nm lies above the direct gap, so the index there is the real part of a complex one, which we haven't tested and which can change fast with the wavelength. The mean index doesn't rise from 656 nm to 486, where it is 2.96 and 2.84, so it has no Abbe number.", "Sunlight (AM1.5G) offers 41.9 mA/cm² above the band gap of 1.16 eV, of which a film 500 nm thick on a mirror, with no reflection at its front, absorbs 40.5. With only the radiative loss of a perfect absorber with that gap, a film's efficiency would be 32.4%. That is as uncertain as the absorption near the edge.", "The shift exceeds the gap that it corrects, so the strength of the absorption near the edge is uncertain."]}, "run_times": {"this_property": ["HSE06 single point with band energies (8 atoms, 5×5×5 k-mesh, bands at 1 k-point): 35 s on 16 vCPUs (AMD EPYC).", "r²SCAN single point with independent-particle optics, 2 runs (8 atoms, 200 k-points): 14 s (1 k-point for the optics, 11 empty bands) and 3.3 min (32 empty bands) on 4 vCPUs (AMD EPYC).", "Together these used 24 vCPU-minutes."]}}